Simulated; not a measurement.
{"material": "amorphous Sn₆₆Ga₃₄ oxide", "nominal_atomic_percent": {"Ga": 12.01, "O": 64.66, "Sn": 23.32}, "how_its_cells_were_made": "The learned potential PET-MAD-S 1.6 cooled 6 melts of about 100 atoms (starting temperature 3300 to 3900 K) at 73 to 86 K/ps, with its pressure corrected to DFT's, to 45% of their starting temperature, and then to 300 K in a few ps. VASP, in r²SCAN+rVV10 without spin, then relaxed each glass's atoms and volume at 0 K. Springs kept the hot anions from pairing. So fast a quench leaves more disorder than a real glass has, and the composition may really crystallise or unmix.", "cell": "Number 3 of 6. One cell's values scatter about the glass's.", "atoms_in_the_cell": {"Ga": 12, "O": 66, "Sn": 24}, "structure": {"method": "A learned potential's quench, last relaxed in r²SCAN+rVV10 by our DFT code.", "cubic_cell_side_angstrom": 11.024, "positions_angstrom": {"Ga": [[9.97, 1.15, 2.79], [7.85, 8.16, 3.36], [4.96, 3.5, 3.86], [0.92, 0.86, 0.39], [3.25, 8.04, 1.05], [7.71, 4.94, 6.46], [4.87, 8.91, 3.91], [0.97, 6.75, 10.54], [4.4, 3.74, 7.27], [8.23, 4.04, 3.73], [0.79, 3.31, 3.79], [1.31, 4.71, 6.59]], "O": [[0.18, 7.9, 4.05], [0.3, 10.82, 2.01], [8.15, 3.57, 1.81], [0.26, 4.21, 8.08], [5.54, 9.75, 8.91], [1.73, 1.66, 3.8], [0.9, 0.4, 7.37], [8.27, 8.78, 10.77], [6.01, 6.88, 9.79], [10.78, 2.04, 1.27], [4.55, 7.39, 7.47], [0.89, 3.19, 5.61], [5.84, 1.07, 1.19], [1.12, 1.98, 9.91], [5.85, 7.24, 4.39], [5.46, 9.49, 5.77], [4.61, 2.85, 5.56], [6.07, 3.24, 10.87], [2.22, 5.83, 9.32], [3.93, 5.32, 3.7], [1.17, 4.32, 2.37], [7.45, 0.28, 4.81], [2.28, 8.86, 7.35], [7.0, 0.41, 7.22], [3.39, 7.95, 4.97], [2.93, 3.65, 0.08], [2.12, 6.55, 1.06], [4.57, 7.95, 2.26], [5.85, 5.14, 6.45], [7.37, 6.96, 2.03], [7.99, 8.67, 7.63], [6.57, 9.43, 3.13], [4.73, 5.55, 0.92], [4.13, 1.2, 9.89], [7.93, 3.29, 5.56], [3.93, 3.09, 2.37], [8.47, 8.4, 5.06], [0.14, 4.95, 10.58], [4.73, 4.76, 8.94], [1.79, 10.28, 4.77], [8.33, 0.79, 2.0], [8.37, 5.89, 10.29], [0.75, 6.36, 5.96], [7.73, 4.19, 8.33], [9.12, 5.98, 7.34], [2.75, 2.94, 8.06], [2.18, 9.13, 2.14], [1.35, 10.5, 9.82], [10.16, 0.6, 4.54], [10.94, 7.96, 0.51], [9.18, 3.27, 10.48], [9.85, 5.82, 1.87], [2.66, 0.88, 1.13], [3.37, 8.21, 10.26], [7.45, 0.81, 9.98], [9.23, 8.7, 2.27], [5.76, 2.51, 7.76], [0.13, 7.51, 9.04], [10.78, 8.83, 6.56], [3.89, 0.27, 7.51], [6.42, 4.64, 3.52], [9.99, 3.17, 3.4], [6.22, 2.11, 3.78], [8.67, 5.65, 4.8], [3.14, 5.08, 6.55], [4.38, 10.7, 3.42]], "Sn": [[9.57, 4.76, 9.04], [2.4, 0.99, 8.67], [0.78, 0.95, 5.48], [0.17, 8.81, 2.28], [9.84, 7.04, 5.77], [6.51, 1.91, 5.85], [7.07, 8.52, 9.32], [2.98, 4.85, 1.76], [5.85, 0.84, 8.85], [4.47, 6.31, 5.59], [2.48, 11.01, 2.93], [6.51, 0.35, 2.95], [7.44, 9.8, 6.1], [7.68, 2.08, 0.46], [1.69, 3.89, 9.55], [4.04, 6.62, 9.27], [4.24, 9.36, 7.33], [10.13, 3.99, 1.25], [4.26, 2.17, 0.62], [0.59, 9.28, 8.39], [1.51, 8.36, 5.48], [8.97, 7.22, 0.77], [5.63, 6.22, 2.58], [6.55, 4.86, 9.82]]}}, "density": {"method": "The volume that VASP's r²SCAN+rVV10 gave after the learned potential's quench.", "known_error": "It was 4% from the measured density (root mean square) in 45 oxide glasses and dense films.", "g_per_cm3": 5.88}, "thermal_conductivity": {"method": "Calculated by the harmonic theory of Allen and Feldman, in r²SCAN+rVV10 without spin, by our plane-wave PAW DFT code. That relaxed the cell's atoms again at its volume, to 0.003 eV/Å, and found its force constants by perturbation theory, at 500 eV and Γ. They were interpolated to 4×4×4 wavevectors, with the long-ranged forces of the Born charges. A mode's diffusivity sums its couplings to the others by the heat flux, and we gave that sum's delta function a Gaussian's standard deviation of 1.1 meV, which is four spacings of the lower half of the modes. The modes have Bose–Einstein statistics, and the structure is frozen at every temperature. Anharmonicity, the long free paths of sound waves, any electrons' heat and a film's interfaces are left out.", "known_error": "It usually reads low, and it failed its check on films. For about 55 bulk oxide glasses at room temperature, it gave a median 0.8 of the measured value, and 0.65 to 1.1 for eight in ten. About a quarter of those were measured as diffusivities, which we multiplied by our own heat capacities. For 19 oxide and nitride films the median was 0.8 too, but that range was 0.5 to 1.6, and it predicted the changes between one laboratory's films no better than assuming none. In–Zn and In–Ga–Zn oxides read 0.45 to 0.75, and no oxide of Hf or Zr could be checked. Other temperatures are nearly unchecked, and the cold values can be much lower still, as Si₃N₄'s was at 100 K.", "at_300_k_w_per_m_k": 0.726, "along_x_y_and_z_at_300_k_w_per_m_k": [0.72, 0.72, 0.737], "by_temperature_w_per_m_k": {"100 K": 0.382, "150 K": 0.516, "200 K": 0.61, "250 K": 0.677, "300 K": 0.726, "400 K": 0.786, "500 K": 0.82, "600 K": 0.84}}, "dielectric_response": {"method": "Perturbation theory in r²SCAN+rVV10 by our DFT code, on a shifted 2×2×2 mesh, with the ions' part from the harmonic modes at Γ. One soft mode can dominate that part in a cell.", "known_error": "These weren't themselves checked against measurements. In 356 oxide cells both constants were a median 2% above those of a method in VASP, whose static constant erred by about 25% against measured oxides. That one was 1.6 to 1.8 times too high for five of nine films with much La or Zr, and only 0.4 to 0.6 of the four highest measured constants, those of Nb₂O₅, SrTa₂O₆, LaLuO₃ and a bismuth borate.", "electronic_dielectric_constant": 3.92, "static_dielectric_constant": 12.0, "mean_born_charges_e": {"Ga": 3.09, "O": -2.01, "Sn": 3.98}}, "run_times": ["r²SCAN+rVV10 relaxation, perturbation theory with a field and Allen–Feldman sums in our DFT code (102 atoms): 684 s on 16 vCPUs (AMD EPYC)."]}